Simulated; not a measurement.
{"material": "amorphous SiO₂/largely crystalline HfO₂ with an oxide layer of 75% Y and 25% Li", "family": "dipole layers between amorphous silica and largely crystalline hafnia", "design": {"dopant": "Li", "codopant": "Y", "share": 75}, "added_cations_1e14_per_cm2": {"Li": 1.81, "Y": 5.44}, "method": "Learned potentials made this structure. NEP89 quenched the two films, and PET-MAD relaxed them, and then, with every mass set to 25 u, melted the middle of the stack at 5000 K, held it at 3200 K for 4.5 ps, cooled it to 1400 K in 9 ps and then to 100 K, and relaxed it. r²SCAN at 500 eV (PAW, Γ point, dipole correction) then relaxed it for up to 12 steps, towards 0.12 eV/Å. Atoms tagged 0 stayed where the potentials put them, and those tagged 2 moved as one body. The undoped stacks' and crystalline oxides' values were calculated beforehand in the DFT code, with the same PAW files. A threshold shift is the vacuum step of a blank, which is the same stack with a layer of HfO₂, less this stack's.", "check_against_measurements": "This method missed its check: for six elements, differences between mean shifts were 0.32 V off, where 0.25 was allowed and predicting no change gives 0.44. That supports a large change's direction, and not its size. The other quantities are unchecked. No measured shift was compared for Li. Measured with Y alone, in other stacks: −0.14 V for 0.1 nm of its oxide, and −0.22 V for 0.7 nm (Zheng et al., IEEE Transactions on Electron Devices, 2022).", "limits": "There is no silicon channel, gate metal or fixed charge, and the layer was put at the interface by hand. The potentials have no explicit long-range electrostatics. PET-MAD's energies favour large dipoles more than r²SCAN's do, so it probably exaggerates differences between layers. The slab's free faces can set its gap. The melt's height is fixed by an assumed volume for each oxide, which the added thickness mostly repeats.", "note": "This is one small glass. Its step scatters from glass to glass by 0.6 to 1.2 V, depending on the layer, so only the mean of many is a prediction. A state's shares are as the DFT code divides it among the atoms, and another division would give other shares.", "zero_of_the_shifts": "The blank only adds HfO₂ to HfO₂, which should shift nothing, yet its vacuum step lies 0.26 ± 0.05 V from that of the stack with no layer, for an unknown cause. So the zero of these shifts is unsure by about that much, and those from the blank were mostly more negative than the measured ones.", "threshold_shift_of_all_cells_V": {"mean": -0.529, "standard_error": 0.073, "cells": 128, "mean_from_the_stack_with_no_layer": -0.265}, "r2SCAN": {"vacuum_step_hafnia_less_silica_eV": -1.107, "slab_gap_eV": 4.09, "highest_filled_state_shares": {"Si": 0.01, "O": 0.95, "Hf": 0.01, "Y": 0.04, "Li": 0.0}, "lowest_empty_state_shares": {"Si": 0.0, "O": 0.39, "Hf": 0.61, "Y": 0.0, "Li": 0.0}, "threshold_shift_V": -1.198, "largest_force_left_eV_per_angstrom": 0.091, "dopants": {"Li": {"effective_coordination_number": 2.83, "oxygen_bond_angstrom": 2.082, "share_of_its_oxygens_on_Si": 0.5, "share_of_its_oxygens_on_Hf": 0.5}, "Y": {"effective_coordination_number": 5.15, "oxygen_bond_angstrom": 2.264, "share_of_its_oxygens_on_Si": 0.52, "share_of_its_oxygens_on_Hf": 0.52}}, "Si_O_Si_bridges": 41, "oxygens_on_one_Si": 14, "O_O_bonds": 0}, "structure_from_the_learned_potentials": {"cell_angstrom": [10.5, 10.5, 29.0], "elements": "Si O Si Si Si O O Si O O Si O O O O O Si O Si O O O O Si O Si Si O O O O Si O O O Si Si Si O O O Si Si Si Si O Si O O O O O O Si O O Si O O O O O O O O O Si O O Si O O Hf Hf O O O O Hf O Hf O O O O O O O Hf O O O O Hf Hf O O O Hf Hf O O Hf Hf O O O Hf O O O O O O O Hf Hf O Hf O O O O O O O O Hf O Hf O Hf Hf O O Hf O Hf O Hf O Hf Hf O Y O Y Y Y O O Y O Li Y O Li O O O O O", "tags": "000101000001100001110101011000110100001110110110101011000011010011101011212221211122111211212222122122212211221122212211112211121211211221221111111111111111111111", "positions_angstrom": [[4.517, 4.554, 6.239], [3.075, 4.313, 6.933], [4.161, 9.939, 6.256], [7.571, 8.355, 12.425], [8.043, 7.101, 6.322], [4.292, 0.576, 10.265], [4.951, 3.144, 5.583], [3.866, 0.668, 8.737], [1.1, 3.578, 8.599], [8.564, 9.489, 8.688], [5.426, 1.963, 6.6], [1.563, 0.402, 14.338], [9.057, 0.492, 11.139], [9.339, 2.092, 8.328], [1.422, 2.11, 6.492], [8.844, 5.83, 5.726], [1.598, 0.598, 7.073], [7.194, 9.587, 13.382], [4.589, 1.363, 11.681], [5.844, 6.541, 9.682], [9.036, 8.365, 6.384], [4.809, 3.85, 13.838], [6.899, 2.22, 7.165], [10.122, 7.386, 11.569], [2.257, 0.732, 8.551], [6.161, 5.877, 11.165], [8.934, 9.657, 10.319], [7.51, 6.721, 7.82], [4.508, 1.939, 7.954], [8.569, 0.456, 6.431], [1.15, 7.028, 11.861], [1.907, 6.25, 13.057], [5.689, 4.797, 7.346], [3.775, 2.778, 11.627], [2.621, 10.382, 6.037], [6.006, 6.187, 8.118], [9.541, 4.578, 6.441], [8.461, 1.982, 6.946], [5.538, 7.675, 14.738], [7.236, 4.716, 10.842], [10.146, 8.565, 10.452], [9.264, 9.726, 7.221], [3.978, 4.138, 12.474], [8.827, 7.821, 16.282], [1.624, 3.633, 7.046], [3.696, 9.39, 14.898], [3.137, 0.354, 14.298], [5.227, 0.574, 5.785], [6.663, 6.995, 12.231], [0.638, 4.596, 6.182], [0.872, 6.033, 14.256], [5.017, 7.252, 7.398], [3.879, 0.455, 12.853], [3.93, 7.773, 14.666], [9.304, 4.631, 8.075], [4.519, 5.859, 5.248], [5.155, 7.275, 5.771], [0.322, 10.137, 7.265], [7.559, 8.875, 10.847], [6.137, 1.586, 11.896], [6.736, 7.377, 5.387], [9.134, 7.949, 12.76], [4.384, 8.617, 5.35], [4.37, 9.854, 7.896], [3.161, 7.267, 13.355], [9.646, 3.528, 10.501], [8.762, 4.561, 11.397], [8.979, 3.137, 5.924], [3.464, 6.894, 15.931], [10.008, 3.449, 8.96], [4.782, 5.246, 11.616], [9.414, 6.01, 11.107], [3.7, 2.856, 22.231], [2.03, 6.578, 19.603], [8.943, 1.446, 21.746], [3.702, 1.484, 23.706], [1.952, 3.974, 21.929], [7.007, 4.004, 16.131], [0.201, 2.86, 22.227], [5.886, 5.057, 18.53], [5.334, 1.106, 19.461], [9.062, 2.471, 17.998], [5.448, 1.446, 21.745], [3.698, 6.744, 23.677], [4.274, 4.349, 16.504], [3.713, 7.87, 20.034], [7.112, 0.03, 19.862], [1.955, 9.231, 21.917], [5.32, 6.643, 19.649], [7.208, 2.586, 19.997], [7.2, 4.305, 23.75], [0.166, 7.883, 20.08], [3.697, 4.302, 23.752], [0.203, 8.114, 22.198], [5.448, 5.452, 23.315], [8.949, 3.971, 21.935], [0.235, 0.036, 19.958], [3.706, 9.54, 23.736], [8.953, 0.19, 23.323], [0.206, 9.187, 18.407], [5.448, 3.972, 21.94], [0.202, 4.305, 23.744], [7.203, 8.111, 22.202], [3.69, 3.91, 18.385], [0.199, 6.744, 23.669], [5.446, 6.699, 21.723], [7.637, 8.932, 16.277], [9.097, 6.521, 19.695], [5.457, 9.229, 21.92], [1.952, 6.704, 21.719], [1.243, 0.213, 17.642], [5.713, 10.322, 17.69], [7.197, 1.486, 23.707], [0.204, 9.542, 23.736], [0.202, 1.485, 23.697], [8.97, 1.185, 19.634], [3.704, 8.112, 22.199], [7.197, 6.745, 23.678], [7.249, 3.554, 18.174], [3.712, 5.36, 19.827], [0.003, 4.596, 16.553], [0.131, 2.577, 20.085], [8.944, 6.701, 21.72], [7.207, 9.541, 23.741], [8.343, 6.445, 15.648], [5.666, 7.638, 17.922], [1.959, 2.744, 18.185], [1.952, 5.452, 23.308], [8.946, 10.251, 18.112], [7.198, 2.858, 22.233], [2.034, 5.22, 18.036], [7.151, 9.148, 18.358], [8.95, 5.452, 23.31], [3.783, 2.578, 20.05], [0.305, 5.385, 19.833], [5.455, 0.19, 23.324], [1.956, 1.448, 21.744], [0.215, 3.911, 18.409], [8.952, 9.229, 21.918], [1.956, 0.19, 23.322], [3.592, 0.106, 19.413], [1.922, 1.208, 19.519], [5.248, 2.822, 15.47], [7.233, 7.642, 20.024], [1.356, 6.427, 16.293], [9.382, 1.975, 14.75], [9.049, 4.186, 15.023], [0.025, 0.499, 15.741], [7.987, 1.417, 12.914], [5.398, 2.474, 17.909], [6.596, 1.488, 14.806], [5.986, 9.972, 15.264], [1.742, 7.865, 18.05], [3.737, 9.044, 18.347], [5.758, 6.071, 16.291], [3.888, 1.355, 15.341], [6.782, 8.463, 9.21], [9.001, 7.651, 17.985], [8.668, 3.921, 12.862], [2.513, 4.796, 12.676], [10.285, 8.556, 16.08], [8.62, 4.923, 18.689]]}, "structure_after_r2SCAN": {"cell_angstrom": [10.5, 10.5, 29.0], "elements": "Si O Si Si Si O O Si O O Si O O O O O Si O Si O O O O Si O Si Si O O O O Si O O O Si Si Si O O O Si Si Si Si O Si O O O O O O Si O O Si O O O O O O O O O Si O O Si O O Hf Hf O O O O Hf O Hf O O O O O O O Hf O O O O Hf Hf O O O Hf Hf O O Hf Hf O O O Hf O O O O O O O Hf Hf O Hf O O O O O O O O Hf O Hf O Hf Hf O O Hf O Hf O Hf O Hf Hf O Y O Y Y Y O O Y O Li Y O Li O O O O O", "tags": "000101000001100001110101011000110100001110110110101011000011010011101011212221211122111211212222122122212211221122212211112211121211211221221111111111111111111111", "positions_angstrom": [[4.517, 4.554, 6.239], [3.075, 4.313, 6.933], [4.161, 9.939, 6.256], [7.39, 8.146, 12.381], [8.043, 7.101, 6.322], [4.373, 0.311, 10.222], [4.951, 3.144, 5.583], [3.866, 0.668, 8.737], [1.1, 3.578, 8.599], [8.564, 9.489, 8.688], [5.426, 1.963, 6.6], [1.496, -0.019, 14.404], [8.984, 0.139, 11.234], [9.339, 2.092, 8.328], [1.422, 2.11, 6.492], [8.844, 5.83, 5.726], [1.598, 0.598, 7.073], [6.942, 9.328, 13.357], [4.496, 1.106, 11.696], [5.718, 6.349, 9.69], [9.036, 8.365, 6.384], [4.533, 3.454, 13.782], [6.899, 2.22, 7.165], [10.008, 7.175, 11.7], [2.257, 0.732, 8.551], [6.112, 5.633, 11.112], [8.775, 9.378, 10.301], [7.51, 6.721, 7.82], [4.508, 1.939, 7.954], [8.569, 0.456, 6.431], [1.076, 6.994, 11.99], [1.867, 5.984, 12.992], [5.689, 4.797, 7.346], [3.647, 2.48, 11.488], [2.621, 10.382, 6.037], [6.006, 6.187, 8.118], [9.541, 4.578, 6.441], [8.461, 1.982, 6.946], [5.528, 7.275, 14.787], [7.274, 4.564, 10.778], [9.882, 8.166, 10.425], [9.264, 9.726, 7.221], [3.846, 3.837, 12.357], [8.778, 7.352, 16.272], [1.624, 3.633, 7.046], [3.692, 8.998, 14.785], [3.068, -0.038, 14.277], [5.227, 0.574, 5.785], [6.552, 6.751, 12.205], [0.638, 4.596, 6.182], [0.906, 5.658, 14.22], [5.017, 7.252, 7.398], [3.704, 0.18, 12.787], [3.929, 7.37, 14.649], [9.304, 4.631, 8.075], [4.519, 5.859, 5.248], [5.155, 7.275, 5.771], [0.322, 10.137, 7.265], [7.317, 8.702, 10.803], [6.024, 1.352, 11.972], [6.736, 7.377, 5.387], [8.959, 7.836, 12.784], [4.384, 8.617, 5.35], [4.37, 9.854, 7.896], [3.222, 6.854, 13.305], [9.668, 3.403, 10.505], [8.708, 4.264, 11.486], [8.979, 3.137, 5.924], [3.405, 6.523, 15.909], [10.008, 3.449, 8.96], [4.812, 4.875, 11.597], [9.443, 5.684, 11.543], [3.66, 2.31, 22.215], [1.99, 6.053, 19.589], [8.903, 0.899, 21.73], [3.662, 0.938, 23.69], [1.912, 3.428, 21.913], [6.928, 3.572, 16.102], [0.161, 2.313, 22.21], [5.916, 4.59, 18.531], [5.297, 0.607, 19.437], [9.026, 1.956, 17.944], [5.408, 0.899, 21.729], [3.658, 6.198, 23.66], [4.237, 3.939, 16.508], [3.665, 7.345, 20.035], [7.081, -0.49, 19.871], [1.915, 8.684, 21.901], [5.291, 6.145, 19.639], [7.171, 2.066, 19.954], [7.16, 3.758, 23.734], [0.108, 7.359, 20.065], [3.657, 3.756, 23.735], [0.163, 7.568, 22.181], [5.408, 4.906, 23.299], [8.908, 3.425, 21.918], [0.205, -0.483, 19.963], [3.666, 8.994, 23.719], [8.913, -0.357, 23.307], [0.169, 8.681, 18.42], [5.408, 3.426, 21.923], [0.162, 3.758, 23.728], [7.163, 7.564, 22.186], [3.636, 3.399, 18.364], [0.159, 6.198, 23.653], [5.406, 6.153, 21.707], [7.618, 8.49, 16.257], [9.049, 6.002, 19.678], [5.417, 8.682, 21.904], [1.912, 6.158, 21.703], [1.2, -0.285, 17.649], [5.726, 9.885, 17.683], [7.157, 0.94, 23.691], [0.164, 8.995, 23.719], [0.162, 0.939, 23.68], [8.934, 0.688, 19.613], [3.664, 7.565, 22.183], [7.157, 6.198, 23.662], [7.197, 3.05, 18.13], [3.688, 4.846, 19.783], [-0.05, 4.13, 16.522], [0.083, 2.066, 20.053], [8.904, 6.154, 21.704], [7.167, 8.995, 23.725], [8.272, 5.98, 15.644], [5.609, 7.189, 17.937], [1.914, 2.242, 18.155], [1.912, 4.906, 23.292], [8.922, 9.758, 18.106], [7.157, 2.312, 22.216], [1.979, 4.716, 18.018], [7.12, 8.662, 18.363], [8.91, 4.906, 23.294], [3.733, 2.062, 20.031], [0.264, 4.876, 19.812], [5.415, -0.356, 23.308], [1.916, 0.901, 21.728], [0.161, 3.419, 18.38], [8.912, 8.683, 21.902], [1.916, -0.356, 23.305], [3.558, -0.402, 19.38], [1.886, 0.698, 19.49], [5.144, 2.455, 15.388], [7.2, 7.129, 20.017], [1.324, 5.961, 16.277], [9.314, 1.528, 14.757], [8.958, 3.717, 15.034], [-0.073, 0.056, 15.785], [7.905, 1.055, 12.955], [5.333, 2.008, 17.894], [6.534, 1.124, 14.858], [5.92, 9.608, 15.338], [1.722, 7.379, 18.065], [3.564, 8.476, 18.388], [5.74, 5.655, 16.306], [3.852, 0.926, 15.33], [5.63, 9.014, 9.748], [8.939, 7.152, 17.971], [8.49, 3.459, 12.858], [2.402, 4.57, 12.397], [10.256, 8.043, 16.079], [8.599, 4.387, 18.682]]}, "run_times": ["melt and quench of 2 cells with the learned potential PET-MAD, 64 runs (162 atoms): 1,920 to 5,790 s each on 4 vCPUs (AMD EPYC, Intel Xeon).", "r²SCAN relaxation, 128 runs (162 atoms): 92 to 1,271 s each on 16 vCPUs (AMD EPYC, Intel Xeon).", "HSE06 single point, 4 runs (162 atoms): 438 to 804 s each on 16 vCPUs (AMD EPYC, Intel Xeon)."]}